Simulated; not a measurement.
{"formula": "PtI3", "space_group": "C2/c", "property": "refractive index and optical absorption", "method": {"name": "r²SCAN+rVV10 by independent particles, moved to HSE06's gap, without excitons, local fields, phonons or spin–orbit coupling", "program": "dft", "known_error": "In our tests on 54 crystals with direct gaps over 1.2 eV, it missed the refractive index measured below the gap by 3% on average, while Abbe numbers were about a quarter too high, and absorption near the edge was often only half the measured."}, "notes": ["The onsets share the error of HSE06's gap. In our tests on nine compounds of Pd, Pt or Ir without moments, none an oxide, fluoride or chloride, HSE06 missed the measured gap by 0.3 eV on average, either way.", "Coordinates of k are in the reciprocal axes of the conventional cell."], "caution": "Some of these results are doubtful; see the notes after them.", "values": {"refractive_index_at_long_wavelengths": 3.56, "electronic_permittivity": 12.7, "refractive_index_at_589_nm": 3.75, "refractive_index_at_589_nm_by_polarisation": {"at 22° from c": 3.61, "along b": 4.04, "at 33° from a": 3.74}, "birefringence_at_long_wavelengths": 0.635, "birefringence_at_589_nm": 0.433, "abbe_number": null, "onset_of_direct_absorption_at_1_per_μm_eV": 1.29, "onset_above_band_gap_eV": 0.28, "onset_of_direct_absorption_at_10_per_μm_eV": 1.47, "direct_absorption_at_589_nm_per_μm": 49, "efficiency_of_an_ideal_solar_cell_0.5_μm_thick_by_direct_absorption_percent": 24.7}, "structure": {"cell": {"a": 6.737, "b": 12.034, "c": 13.333, "beta": 100.94}, "sites": [["Pt", "4c", 0.25, 0.25, 0], ["Pt", "4e", 0, 0.595, 0.25], ["I", "8f", 0.1075, 0.246, 0.6208], ["I", "8f", 0.1314, 0.4348, 0.1382], ["I", "8f", 0.1443, 0.0992, 0.1229]], "relaxed_in": "r²SCAN+rVV10", "starting_structure": "a calculated one from the Materials Project"}, "ground_state": {"method": "r²SCAN+rVV10", "program": "dft", "energy_above_hull_meV_per_atom": 0, "magnetic_order": "none"}, "notes_on_the_results": {"notes": ["Every transition is moved up by 0.55 eV, which makes the least direct gap 1.00 eV, as in HSE06. That is also its band gap.", "The transition across r²SCAN+rVV10's least direct gap, at the zone-boundary point k = (0, 1, 0), is weak: its Kane energy 2|p|²/m is 0.05 eV, as a mean over polarisations. The first transition at that point whose mean Kane energy is 1 eV or more lies 1.35 eV higher.", "Some polarisation reaches 1 per μm at 1.26 eV, and at 1.36 eV all of them do, a spread of 0.10 eV. The first polarisation lies along b and the last perpendicular to the bc plane, 90° apart.", "Up to 8 eV, the mean ε₂, smoothed by 0.1 eV, has peaks of 19 at 1.7 eV and 4.9 at 4.3 eV.", "Light of 589 nm lies above the direct gap, so the index there is the real part of a complex one, which we haven't tested and which can change fast with the wavelength. The mean index doesn't rise from 656 nm to 486, where it is 3.86 and 2.71, so it has no Abbe number.", "Sunlight (AM1.5G) offers 47.9 mA/cm² above the band gap of 1.00 eV, of which a film 500 nm thick on a mirror, with no reflection at its front, absorbs 37.9. With only the radiative loss of a perfect absorber with that gap, a film's efficiency would be 24.7%. That is as uncertain as the absorption near the edge.", "The shift exceeds the gap that it corrects, so the strength of the absorption near the edge is uncertain. If p, d or f levels of Pt and I form a band edge, spin–orbit coupling mixes them, which can brighten a weak or forbidden transition, though not one that parity forbids, and can shrink the spread between polarisations.", "Spin–orbit coupling, which is left out, narrows the least direct gap by 0.05 eV, and may move the onsets by as much.", "The remaining notes are on the crystal's structure and ground state.", "The ground state's band edges weren't searched for again with spin–orbit coupling, so its gap with that may be too wide.", "In r²SCAN+rVV10, a gap as narrow as this crystal's is often half the real one, or less."]}, "run_times": {"this_property": ["HSE06 single point with band energies (16 atoms, 30 k-points, bands at 9 k-points): 38 s on 32 vCPUs (AMD EPYC).", "r²SCAN+rVV10 single point with independent-particle optics (16 atoms, 75 k-points, 250 bands, k·p interpolation between the k-points): 62 s on 16 vCPUs (AMD EPYC).", "r²SCAN+rVV10 single point with independent-particle optics (16 atoms, 75 k-points, 1 k-point for the optics, 42 empty bands): 39 s on 16 vCPUs (AMD EPYC).", "Together these used 47 vCPU-minutes."]}}